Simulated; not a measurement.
{"material": "amorphous Al₈₃Hf₁₇ oxynitride with 28% N", "family": "amorphous high-κ oxides", "design": {"base": "Al", "second": "Hf", "second_percent": 17, "third": null, "third_percent": 0, "fourth": null, "fourth_percent": 0, "nitrogen": 28}, "nominal_atomic_percent": {"Al": 34.72, "Hf": 7.11, "N": 16.29, "O": 41.88}, "method": "One cell of this glass, which learned potentials quenched from the melt and DFT then relaxed. One cell's values scatter about the glass's. Springs kept the hot anions from pairing. So fast a quench leaves more disorder than a real glass has, and the composition may really crystallise or unmix. VASP then calculated the cells in r²SCAN+rVV10 at one k-point, without spin. A cell counts as relaxed if no force is over 0.15 eV/Å. A learned potential proposes how the ions follow a strain or a field, and directions in which it slides are pinned. That can leave one cell's modulus a fifth too high. The moduli are Voigt's averages, an upper bound. Neighbours are counted within 1.32 times the cation's usual distance to its three nearest anions, and their means are over the cations. The mean bond length averages each kind of bond's median. The formation energy is from the elements' crystals and molecules, whose runs had their own cutoff and k-meshes, with no correction. The electrons' responses are plain r²SCAN's. The spectrum is of independent electrons on a finer mesh, with the empty bands raised by HSE06's shift. Tauc's line is fitted where α is 30,000 to 200,000 per cm, and no gap is given where it ends well below the cells' lowest transitions. The index is at 633 nm, from ε∞ in a finite field, with that spectrum's dispersion.", "check_against_measurements": {"summary": "Against measurements on dense films and bulk glasses of oxides and oxynitrides, this method's mean error, and its root-mean-square error in a change, were: density 1% low and 5% (45 cases); Young's modulus 18% low and 21% (29 cases); index 1% high and 3% (34 cases); dielectric constant κ 3% low and 37% (76 cases); Tauc gap 13% low and 23% (31 cases, and 1 with no value). Over amorphous materials of all sorts, they were 1% high and 2% for 50 bond lengths, and 1% high and 13% for 53 coordination numbers. No formation energy or thermal conductivity was compared.", "properties": {"density": {"bar": "met", "least_change_taken_as_resolved": "12%"}, "Young's modulus": {"bar": "missed, with an error in a change of 21% (23% among films), against a bar of 11% and 64% for predicting no change", "least_change_taken_as_resolved": "26%"}, "refractive index": {"bar": "missed, with an error in a change of 4.1% among films, against a bar of 3.5% and 19% for predicting no change", "least_change_taken_as_resolved": "7%"}, "dielectric constant κ": {"bar": "missed, with an error in a change of 37% (45% among films), against a bar of 15% and 90% for predicting no change", "least_change_taken_as_resolved": "57%"}, "Tauc gap": {"bar": "missed, with an error in a change of 23%, against a bar of 9% and 39% for predicting no change", "least_change_taken_as_resolved": "26%"}, "mean bond length": {"bar": "missed, with an error in a change of 2.7% among films, against a bar of 2% and 22% for predicting no change", "least_change_taken_as_resolved": "4%"}, "mean coordination number": {"bar": "missed, with an error in a change of 13% (15% among films), against a bar of 10% and 69% for predicting no change", "least_change_taken_as_resolved": "17%"}}}, "atoms_in_the_cell": {"Al": 34, "Hf": 7, "N": 16, "O": 41}, "density_g_per_cm3": 4.667, "youngs_modulus_gpa": 169.763, "mean_coordination": 4.683, "mean_bond_length_angstrom": 1.891, "formation_energy_ev_per_atom": -2.724, "bulk_modulus_gpa": 140.881, "shear_modulus_gpa": 65.335, "failures": [], "structure_from_the_learned_potential": {"cubic_cell_side_angstrom": 10.293, "positions_angstrom": {"Al": [[3.238, 3.006, 8.437], [5.251, 6.055, 2.518], [5.391, 10.221, 9.13], [3.018, 3.607, 5.595], [3.086, 6.908, 0.403], [3.037, 0.385, 7.717], [9.263, 0.345, 3.457], [7.655, 2.999, 3.668], [7.885, 8.899, 8.729], [1.673, 8.395, 6.203], [2.146, 1.568, 2.737], [8.65, 8.55, 1.376], [0.475, 1.553, 8.808], [6.311, 6.626, 5.449], [0.248, 4.367, 8.935], [4.887, 1.726, 4.375], [3.818, 9.081, 2.619], [6.206, 9.632, 4.783], [3.302, 6.68, 4.649], [5.643, 8.403, 0.642], [2.813, 5.994, 7.769], [5.917, 4.155, 6.441], [6.753, 6.624, 8.511], [9.041, 8.375, 4.489], [3.006, 3.831, 1.141], [0.472, 6.094, 1.025], [3.119, 0.616, 0.297], [8.095, 5.535, 3.82], [4.661, 7.836, 7.32], [6.474, 0.703, 2.042], [1.133, 8.14, 2.605], [8.023, 5.351, 0.876], [8.507, 3.961, 6.173], [5.557, 4.347, 0.283]], "Hf": [[9.92, 6.504, 6.997], [7.76, 1.139, 6.398], [7.517, 2.19, 9.365], [0.717, 8.859, 9.54], [1.094, 1.432, 5.689], [9.731, 2.982, 1.378], [0.701, 4.562, 3.81]], "N": [[4.425, 7.456, 1.625], [1.287, 3.222, 2.249], [1.442, 7.774, 0.759], [5.176, 10.146, 3.312], [1.763, 0.269, 9.251], [8.92, 4.155, 2.878], [8.153, 9.95, 4.849], [5.738, 5.989, 7.113], [7.091, 4.591, 5.046], [6.203, 8.345, 9.197], [8.367, 7.339, 7.875], [3.056, 7.215, 6.374], [9.391, 1.926, 9.878], [9.741, 8.946, 2.818], [9.778, 4.705, 0.25], [7.146, 2.964, 7.371]], "O": [[7.32, 0.251, 8.198], [6.345, 0.98, 0.204], [2.207, 5.37, 0.712], [2.422, 10.143, 2.024], [3.277, 4.383, 7.257], [1.463, 3.059, 8.972], [3.065, 1.888, 4.241], [4.342, 9.529, 7.786], [8.333, 1.417, 2.42], [8.701, 2.458, 5.101], [1.184, 3.394, 5.468], [0.186, 7.851, 5.378], [7.806, 7.155, 4.517], [4.743, 3.249, 5.468], [4.404, 9.701, 0.327], [9.582, 5.304, 5.222], [7.144, 3.553, 0.53], [0.582, 1.002, 3.794], [2.121, 10.043, 6.235], [6.986, 5.818, 2.346], [4.599, 4.586, 1.781], [5.777, 8.317, 5.875], [4.989, 6.426, 4.208], [2.644, 5.064, 4.441], [0.786, 8.183, 7.734], [3.271, 2.053, 1.298], [2.622, 8.087, 3.679], [9.101, 9.24, 10.025], [7.008, 9.135, 1.599], [3.616, 6.966, 9.002], [4.073, 1.376, 8.964], [4.084, 3.864, 9.767], [6.58, 5.728, 10.02], [0.652, 6.341, 2.834], [5.899, 0.881, 5.669], [6.129, 2.251, 3.153], [1.121, 5.768, 8.267], [8.979, 6.885, 1.014], [2.729, 1.985, 6.947], [9.376, 4.517, 7.611], [10.032, 1.211, 7.168]]}}, "structure_relaxed_by_dft": {"cubic_cell_side_angstrom": 10.273, "positions_angstrom": {"Al": [[3.232, 3.0, 8.416], [5.24, 6.03, 2.523], [5.374, 10.187, 9.115], [3.01, 3.597, 5.572], [3.089, 6.892, 0.395], [3.039, 0.378, 7.685], [9.243, 0.352, 3.448], [7.635, 2.996, 3.658], [7.875, 8.891, 8.722], [1.676, 8.377, 6.169], [2.142, 1.565, 2.729], [8.631, 8.539, 1.378], [0.472, 1.542, 8.789], [6.308, 6.598, 5.436], [0.251, 4.358, 8.918], [4.87, 1.716, 4.376], [3.807, 9.065, 2.616], [6.197, 9.612, 4.779], [3.295, 6.658, 4.633], [5.637, 8.383, 0.657], [2.806, 5.98, 7.757], [5.897, 4.155, 6.443], [6.737, 6.616, 8.497], [9.023, 8.362, 4.467], [2.988, 3.821, 1.144], [0.479, 6.084, 1.009], [3.117, 0.611, 0.294], [8.08, 5.526, 3.805], [4.652, 7.802, 7.294], [6.448, 0.705, 2.056], [1.136, 8.134, 2.594], [8.014, 5.34, 0.866], [8.481, 3.969, 6.161], [5.546, 4.326, 0.293]], "Hf": [[9.909, 6.5, 6.984], [7.75, 1.147, 6.394], [7.491, 2.172, 9.356], [0.709, 8.838, 9.512], [1.092, 1.433, 5.669], [9.708, 2.969, 1.375], [0.684, 4.56, 3.805]], "N": [[4.414, 7.432, 1.631], [1.292, 3.227, 2.229], [1.449, 7.766, 0.75], [5.154, 10.137, 3.32], [1.764, 0.261, 9.231], [8.911, 4.143, 2.88], [8.138, 9.944, 4.835], [5.713, 5.985, 7.106], [7.067, 4.609, 5.048], [6.204, 8.333, 9.195], [8.361, 7.331, 7.869], [3.043, 7.187, 6.356], [9.368, 1.901, 9.868], [9.729, 8.942, 2.806], [9.752, 4.694, 0.247], [7.137, 2.969, 7.363]], "O": [[7.313, 0.26, 8.192], [6.315, 0.969, 0.22], [2.206, 5.358, 0.69], [2.405, 10.119, 2.025], [3.257, 4.373, 7.234], [1.459, 3.047, 8.96], [3.048, 1.888, 4.243], [4.332, 9.492, 7.77], [8.301, 1.423, 2.421], [8.679, 2.465, 5.097], [1.174, 3.395, 5.459], [0.181, 7.838, 5.357], [7.783, 7.151, 4.484], [4.738, 3.238, 5.46], [4.381, 9.661, 0.326], [9.558, 5.306, 5.205], [7.138, 3.535, 0.546], [0.578, 1.017, 3.771], [2.124, 10.024, 6.203], [6.971, 5.789, 2.334], [4.578, 4.569, 1.785], [5.781, 8.297, 5.869], [4.983, 6.417, 4.205], [2.646, 5.044, 4.412], [0.797, 8.166, 7.704], [3.27, 2.044, 1.297], [2.616, 8.072, 3.676], [9.085, 9.235, 10.015], [6.991, 9.114, 1.616], [3.622, 6.953, 8.976], [4.069, 1.366, 8.937], [4.086, 3.849, 9.738], [6.572, 5.701, 9.992], [0.662, 6.332, 2.819], [5.89, 0.88, 5.666], [6.107, 2.255, 3.158], [1.123, 5.766, 8.278], [8.966, 6.878, 1.013], [2.715, 1.981, 6.93], [9.381, 4.515, 7.579], [10.007, 1.192, 7.156]]}}, "run_times": ["melt and quench on the learned potential PET-MAD-S 1.6 (with VASP's single points, to correct its pressure), 6 runs (98 atoms): 2,762 to 4,802 s each on 4 vCPUs (AMD EPYC, Intel Xeon).", "r²SCAN+rVV10 relaxation in VASP, 6 runs (98 atoms): 204 to 632 s each on 16 vCPUs (AMD EPYC, Intel Xeon).", "r²SCAN response to a field in VASP, 4 runs (98 atoms): 927 to 2,098 s each on 16 vCPUs (AMD EPYC).", "r²SCAN+rVV10 force constants in VASP, 4 runs (98 atoms): 449 to 868 s each on 16 vCPUs (AMD EPYC).", "r²SCAN+rVV10 elastic constants in VASP, 6 runs (98 atoms): 672 to 856 s each on 16 vCPUs (AMD EPYC, Intel Xeon).", "HSE06 levels in VASP, 4 runs (98 atoms): 122 to 303 s each on 16 vCPUs (AMD EPYC, Intel Xeon).", "r²SCAN optical spectrum in VASP, 4 runs (98 atoms): 429 to 841 s each on 16 vCPUs (AMD EPYC)."]}